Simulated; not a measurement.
{"formula": "ZnInGa5", "space_group": "P4/mmm", "property": "Bader charges", "method": {"name": "r²SCAN, with Bader's analysis of the density", "program": "our DFT code", "known_error": "In our tests on over 100 crystals, our DFT code's and VASP's mean charges of an element differed by 0.01 e in the median, and by about 0.3 e at most, in perchlorates, where our DFT code's match a calculation with all the electrons."}, "notes": ["A Bader charge is not an oxidation state: in a salt it's usually smaller, and in an alloy it also counts how the atoms share the space.", "Our own script averages the atoms' charges, and gives any maximum of the density on a bond between two like atoms of a non-metal or metalloid to those atoms.", "Electrons between the atoms, as in an electride, count as an atom's unless the density has a maximum there."], "values": {"mean_charges_e": {"Zn": 0.09, "In": 0.25, "Ga": -0.07}, "mean_basin_volumes_Å3": {"Zn": 14.9, "In": 25.5, "Ga": 19.0}}, "structure": {"cell": {"a": 4.03, "c": 8.344}, "sites": [["Zn", "1a", 0, 0, 0], ["In", "1d", 0.5, 0.5, 0.5], ["Ga", "1c", 0.5, 0.5, 0], ["Ga", "4i", 0, 0.5, 0.2401]], "relaxed_in": "r²SCAN", "starting_structure": "a calculated one from the Alexandria database"}, "ground_state": {"method": "r²SCAN", "program": "our DFT code", "energy_above_hull_meV_per_atom": 109, "magnetic_order": "none"}, "run_times": {"this_property": ["Our DFT code, r²SCAN single point with Bader charges (7 atoms, 648 k-points): 15 s on 4 vCPUs (AMD EPYC)."]}}